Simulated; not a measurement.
{"property": "migration barrier of a dopant or an impurity", "host": "WS2", "host_structure": "bulk 2H", "guest": "He", "defect": "interstitial He", "charge": 0, "unpaired_electrons": 0, "choice_of_charge": "Only this charge was tried. It needn't be the stable one at a given Fermi level.", "definition": "The highest point of the lowest path that was found on which the guest can travel without end in at least one direction, counted from the defect's lowest form (a form is a relaxed local minimum), at a fixed charge and spin. As for diffusion in equilibrium, the path needn't pass through that form, though a guest that starts there has to get out of it first. The guest may take a host atom's site while that atom stays beside it (within 3.3 Å for the lowest form, unless the path has a lower one, and about 4.7 Å on the way, or 0.3 Å more in the larger cell). It leaves out the energy to form the defect, and any trapping at others.", "method": "Plane-wave PAW DFT in our DFT code, on the host's measured lattice (Schutte et al., 1987, doi:10.1016/0022-4596(87)90057-0), with the supercell fixed and all atoms free, but for one far atom in each layer, whose two coordinates along the layer were fixed to keep the layers in register. Forms were relaxed from many starts and joined by climbing-image elastic bands, in r²SCAN at 420 eV, in 72 sites with one mean-value k-point. The search then went on from its low forms and hops in 192 sites with one mean-value k-point. In all it took 58 relaxations and 25 bands in r²SCAN. r²SCAN's barrier is from single points on the deciding structures, at 520 eV with 2×2×2 k-points. HSE06's adds to each of those the change from r²SCAN to HSE06 in the 72-site cell, where both relaxed the forms and the bands. HSE06 had no search of its own. The barrier has no spin polarisation. Single points at 420 eV, with the searches' k-points, then tested the lowest form and the highest saddle against r²SCAN's triplet and, if that lay under 2.5 eV above, against a start with opposite spins. Warnings about magnetism can come from those. There is no zero-point, thermal, spin–orbit or added dispersion term.", "known_errors": "Against measured barriers of interstitials, r²SCAN missed 13 in covalent semiconductors, mostly silicon, by 0.11 eV on average (at worst 0.75 too low); 5 of H, Li and He in TiO₂, SnO₂ and In₂O₃ by 0.42 eV on average (at worst 1.15 too low); and 10 loosely measured ones, most in nitrides, by 0.43 eV on average (at worst 1.15 too low). HSE06 did about as well. None was of a halogen or in HfO₂, ZrO₂ or Al₂O₃, and a measured barrier can include trapping or be along a harder direction. The search can miss a lower form or path. A second one, with other random starts and twice the effort, moved 3 of 97 barriers by over 0.1 eV. VASP, on the same structures, came within 0.02 eV of 18 r²SCAN barriers of closed-shell defects in hosts with a gap, on average, and 0.11 at worst.", "migration_barrier_eV": {"r2SCAN": 0.95, "HSE06": 0.87}, "r2SCAN_barrier_is_for_travel": "within the (0 0 1) plane", "directions": {"about": "These are r²SCAN's as relaxed, and those by extent count from form A. Directions and planes are in the conventional cell, and stand for their equivalents, which together may span more dimensions than one path does. All but the lowest had a lighter search, and so are upper bounds.", "r2SCAN_barriers_by_extent_of_travel_eV": {"within the (0 0 1) plane": 0.96}}, "path": {"about": "Structures and energies here are r²SCAN's as relaxed, before the final single points, and energies count from form A. A letter stands for all of a form's copies by symmetry, and a hop may be taken either way. Up to five of the lowest forms are listed, with those on the path. Other atoms than those named may lie well off their sites.", "forms": {"A": {"r2SCAN_energy_eV": 0.0, "is": "He between the sites. Nearest to the guest are 6 S at 2.43 Å."}, "B": {"r2SCAN_energy_eV": 0.96, "is": "He between the sites. Nearest to the guest are 4 S at 2.14 to 2.29 Å."}, "C": {"r2SCAN_energy_eV": 5.07, "is": "He between the sites. Nearest to the guest are 1 W at 1.67 Å."}}, "hops": [{"hop": 1, "between": ["A", "A"], "largest_moves": "He by 3.1 Å", "r2SCAN_energies_along_it_eV": [0.0, 0.15, 0.59, 0.93, 0.96, 0.75, 0.24, 0.0], "is_the_highest": true}], "a_sequence_of_hops_that_repeats": [1], "at_the_highest_saddle": "Nearest to the guest are 4 S at 2.14 to 2.35 Å."}, "r2SCAN_as_relaxed_by_sites_in_the_supercell_eV": {"72": 1.01, "192": 0.96, "72, for the larger cell's form and saddle": 1.01}, "structures": {"about": "The cells are the host's measured ones. The atoms are those within 4.5 Å of the guest, in Å from it, as r²SCAN relaxed them. The saddle needn't lie beside the lowest form.", "space_group": "P6_3/mmc (194)", "conventional_cell_ang": [[3.153, 0.0, 0.0], [-1.577, 2.731, 0.0], [0.0, 0.0, 12.323]], "supercell_ang": [[12.612, 0.0, 0.0], [-6.306, 10.922, 0.0], [0.0, 0.0, 24.646]], "lowest_form": ["He 0.00 0.00 0.00", "S 0.00 1.85 1.58", "S 0.00 -1.85 -1.58", "S 1.60 -0.93 1.58", "S -1.60 0.93 -1.58", "S 1.61 0.93 -1.58", "S -1.61 -0.93 1.58", "W -1.58 0.91 3.12", "W 0.00 -1.82 3.12", "W 1.58 -0.91 -3.12", "W -1.58 -0.91 -3.12", "W 1.58 0.91 3.12", "W 0.00 1.82 -3.12", "S 3.15 1.82 1.55", "S -3.15 -1.82 -1.55", "S -3.15 1.82 1.55", "S 3.15 -1.82 -1.55", "S 0.00 -3.64 1.55", "S 0.00 3.64 -1.55"], "highest_saddle": ["He 0.00 0.00 0.00", "S -0.01 0.17 2.13", "S 1.61 -0.79 -1.34", "S -1.62 -0.79 -1.33", "S 0.00 1.96 -1.30", "W -0.01 0.13 -2.87", "S 1.56 -2.55 1.95", "S -1.58 -2.55 1.95", "S 3.12 0.15 1.95", "S -3.13 0.15 1.95", "S 0.00 -3.49 -1.27", "S 1.55 2.86 1.96", "S -1.56 2.86 1.96", "S 3.14 1.95 -1.27", "S -3.15 1.94 -1.27", "W 1.59 -0.76 3.58", "W -1.60 -0.76 3.58", "W -0.01 2.00 3.59", "W 1.58 -2.61 -2.86", "W -1.59 -2.61 -2.86", "W 3.16 0.14 -2.86", "W -3.18 0.14 -2.86", "W 1.57 2.87 -2.84", "W -1.59 2.87 -2.84"]}, "warnings_in_any_run_including_those_set_aside": {"cutoff_below_recommended": "The cutoff of 420 eV is below the recommended 700 eV.", "barrier_in_doubt": "The path is highest at an end point, so it has no barrier, to the accuracy of force_tolerance.", "neb_end_point": "The last end point has a residual force of 0.0731 eV/Å, so the barrier from this end point is underestimated.", "lost_moment": "An atom or the cell lost its initial magnetic moment.", "no_starting_moments": "The calculation may have missed a lower-energy magnetic state."}, "run_times": ["a first look at one charge, with several r²SCAN relaxations side by side, in our DFT code (73 atoms): 161 s on 16 vCPUs (AMD EPYC).", "a stretch of the search, which is many r²SCAN relaxations and elastic bands, in our DFT code, 2 runs (73 to 193 atoms): 2,629 to 2,684 s each on 16 vCPUs (AMD EPYC).", "r²SCAN single point, in our DFT code, 2 runs (73 atoms): 16 to 20 s each on 16 vCPUs (AMD EPYC).", "r²SCAN single point, at the higher cutoff and on the finer mesh, in our DFT code, 2 runs (193 atoms): 246 to 291 s each on 16 vCPUs (AMD EPYC).", "relaxations in r²SCAN and then in HSE06, in our DFT code (73 atoms): 202 s on 16 vCPUs (AMD EPYC).", "elastic bands in r²SCAN and then in HSE06, with their ends' relaxations, in our DFT code (73 atoms): 871 s on 16 vCPUs (AMD EPYC).", "HSE06 single point, in our DFT code (73 atoms): 203 s on 16 vCPUs (AMD EPYC).", "r²SCAN single points that test a closed shell against spin-polarised states, in our DFT code (193 atoms): 465 s on 16 vCPUs (AMD EPYC).", "r²SCAN and HSE06 single points that test a closed shell against spin-polarised states, in our DFT code, 2 runs (73 atoms): 816 to 1,103 s each on 16 vCPUs (AMD EPYC)."]}